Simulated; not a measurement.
{"formula": "ScTaC", "space_group": "Pmmn", "property": "relaxed structure and formation energy", "method": {"name": "r²SCAN", "program": "dft", "known_error": "On alloys and other crystals with few anions or none in our tests, it missed measured formation enthalpies by 0.05 eV per atom and volumes by 1.5% on average. Its competing phases and elements may have used one too. Put on one zero, their energies agreed within 0.13 meV per atom in nine of ten, but about one magnetic run in fifty ended in another state."}, "notes": ["A learned potential took the relaxation's first steps, and DFT finished it. No distortion of lower symmetry was looked for, except any that an order of spins or orbitals brings, so the crystal may be unstable against one.", "The values with spin–orbit coupling rest on a further run, with no atom moved. All the others leave it out.", "The hull is built from a list of measured and predicted phases of these elements, in the same method. Most of those were relaxed by a learned potential and then loosely by DFT, which in a few left the potential's cell as it was.", "In our tests the cohesive energies of 22 transition metals missed by 0.4 eV per atom on average, and a compound carries its elements' errors in proportion.", "The states at the Fermi level are averaged over about 0.1 eV.", "The formation energy is relative to hcp Sc (ferromagnetic in r²SCAN, unlike the real metal; the moments lower that metal by about 40 meV per Sc atom), bcc Ta and graphite.", "Our list of phases has no other structure of this formula, so none was compared."], "values": {"formation_energy_eV_per_atom": -0.637, "energy_above_hull_meV_per_atom": 6, "cohesive_energy_eV_per_atom": 7.17, "band_gap_eV": 0.0, "states_at_fermi_level_per_eV_per_atom": 0.3, "unenhanced_sommerfeld_coefficient_mJ_per_K2_per_mol_of_atoms": 0.72, "density_g_per_cm3": 8.53, "volume_Å3_per_atom": 15.44, "magnetic_order": "none", "formation_energy_with_spin_orbit_eV_per_atom": -0.636, "band_gap_with_spin_orbit_eV": 0.0, "states_at_fermi_level_with_spin_orbit_per_eV_per_atom": 0.3, "dimensions_of_bonding": 3, "is_polar": false, "nearest_neighbours_Å": {"Ta–C": 2.18, "Sc–C": 2.25}, "neighbours": {"Sc": "2 C at 2.25 Å (93° apart), 6 Ta (1 at 3.03, 4 at 3.21 and 1 at 3.51 Å) and 6 Sc (2 at 3.25 and 4 at 3.26 Å)", "Ta": "4 C (2 at 2.18 and 2 at 2.20 Å), 6 Ta (4 at 3.02 and 2 at 3.25 Å) and 6 Sc (1 at 3.03, 4 at 3.21 and 1 at 3.51 Å)", "C": "4 Ta (2 at 2.18 and 2 at 2.20 Å) and 2 Sc at 2.25 Å [CTa₄Sc₂ octahedron, angles 86 to 95°]"}, "lowest_mixture_of_other_formulas": [{"formula": "Sc3TaC2", "space_group": "R-3m", "share_of_atoms": 0.667, "formation_energy_eV_per_atom": -0.615, "structure_is_from": "our own calculations"}, {"formula": "Ta2C", "space_group": "P-3m1", "share_of_atoms": 0.333, "formation_energy_eV_per_atom": -0.698, "structure_is_from": "the Materials Project"}], "energy_above_that_mixture_meV_per_atom": 6}, "structure": {"origin_choice": 2, "cell": {"a": 3.249, "b": 4.357, "c": 6.544}, "sites": [["Sc", "2a", 0.25, 0.25, 0.1378], ["Ta", "2a", 0.25, 0.25, 0.6011], ["C", "2b", 0.25, 0.75, 0.6253]], "relaxed_in": "r²SCAN", "before_relaxation": {"source": "a calculated one from the Alexandria database", "space_group": "Pmmn", "origin_choice": 2, "cell": {"a": 3.26, "b": 4.379, "c": 6.541}, "sites": [["Sc", "2a", 0.25, 0.25, 0.1364], ["Ta", "2a", 0.25, 0.25, 0.6014], ["C", "2b", 0.25, 0.75, 0.6258]]}}, "notes_on_the_results": {"notes": ["Through its 4 C, Ta shares edges with 4 Ta, and corners with 4 Ta (Ta–C–Ta 95 to 172°). That count leaves out Sc.", "The relaxed crystal is itself among the listed phases, one from Alexandria.", "No lower state came from starting with parallel spins."]}, "run_times": {"relaxation_and_ground_state": ["The learned potential PET-MAD, first guess at the structure, which DFT may not use (6 atoms): 12 s on 4 vCPUs (Intel Xeon).", "r²SCAN single point, 5 runs (6 atoms): from 7 s (108 k-points, spin-polarised) to 15 s (336 k-points, spin-polarised, light settings) on 4 vCPUs, summing to 49 s.", "r²SCAN relaxation, 2 runs (6 atoms): 12 s (972 k-points, 4 steps) and 15 s (384 k-points, 6 steps) on 4 vCPUs.", "r²SCAN single point with band energies (6 atoms, 480 k-points, bands at 390 k-points): 13 s on 4 vCPUs (Intel Xeon 6975P-C).", "r²SCAN single point with density of states (6 atoms, 315 k-points, 2,520-point k-mesh for the density of states): 6 s on 4 vCPUs (AMD EPYC 9R45).", "r²SCAN+SOC single point with density of states (6 atoms, 315 k-points, 2,520-point k-mesh for the density of states): 38 s on 4 vCPUs (Intel Xeon 6975P-C).", "Together these used 9.7 vCPU-minutes."]}}